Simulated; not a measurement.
{"formula": "Y4AgS2", "space_group": "Cmcm", "property": "relaxed structure and formation energy", "method": {"name": "r²SCAN", "program": "dft", "known_error": "On compounds other than oxides and halides in our tests, it missed measured formation enthalpies by 0.06 eV per atom and volumes by 1.6% on average. Its competing phases and elements may have used any of our builds. Put on one zero, their energies agreed within 0.13 meV per atom in nine of ten, but about one magnetic run in fifty ended in another state."}, "notes": ["A learned potential took the relaxation's first steps, and DFT finished it. No distortion of lower symmetry was looked for, except any that an order of spins or orbitals brings, so the crystal may be unstable against one.", "The hull is built from a list of measured and predicted phases of these elements, in the same method. Most of those were relaxed by a learned potential and then loosely by DFT, which in a few left the potential's cell as it was.", "In our tests the cohesive energies of 22 transition metals missed by 0.4 eV per atom on average, and a compound carries its elements' errors in proportion.", "The states at the Fermi level are averaged over about 0.1 eV.", "A label such as Y1 counts that element's sites, in the structure's order.", "The formation energy is relative to hcp Y (ferromagnetic in r²SCAN, unlike the real metal; the moments lower that metal by about 40 meV per Y atom), fcc Ag and orthorhombic S₈.", "Our list of phases has no other structure of this formula, so none was compared."], "values": {"formation_energy_eV_per_atom": -1.412, "energy_above_hull_meV_per_atom": 1, "cohesive_energy_eV_per_atom": 5.02, "band_gap_eV": 0.0, "states_at_fermi_level_per_eV_per_atom": 0.47, "unenhanced_sommerfeld_coefficient_mJ_per_K2_per_mol_of_atoms": 1.11, "density_g_per_cm3": 5.12, "volume_Å3_per_atom": 24.45, "magnetic_order": "none", "dimensions_of_bonding": 3, "is_polar": false, "nearest_neighbours_Å": {"Y–S": 2.71, "Y–Ag": 2.97}, "neighbours": {"Y1": "4 S at 2.75 Å and 2 Ag at 3.70 Å [YS₄ square]", "Y2": "2 S at 2.77 Å and 2 Ag at 2.97 Å", "Y3": "3 S (1 at 2.71 and 2 at 2.74 Å), 2 Ag at 3.03 Å and 1 Y at 3.57 Å", "Ag": "8 Y (2 at 2.97, 4 at 3.03 and 2 at 3.70 Å)", "S": "6 Y at 2.71 to 2.77 Å [SY₆ octahedron, angles 87 to 93°]"}, "shortest_distances_of_other_pairs_Å": {"Ag–Ag": 3.91}, "lowest_mixture_of_other_formulas": [{"formula": "Y6AgS4", "space_group": "Cmcm", "share_of_atoms": 0.786, "formation_energy_eV_per_atom": -1.738, "structure_is_from": "Alexandria"}, {"formula": "Y2Ag", "space_group": "Pnma", "share_of_atoms": 0.214, "formation_energy_eV_per_atom": -0.221, "structure_is_by_analogy": true}], "energy_above_that_mixture_meV_per_atom": 1}, "structure": {"cell": {"a": 3.909, "b": 12.826, "c": 13.656}, "sites": [["Y", "4a", 0, 0, 0], ["Y", "4c", 0, 0.4382, 0.25], ["Y", "8f", 0, 0.2723, 0.6194], ["Ag", "4c", 0, 0.112, 0.25], ["S", "8f", 0, 0.3634, 0.0598]], "relaxed_in": "r²SCAN", "before_relaxation": {"source": "a calculated one from the Alexandria database", "space_group": "Cmcm", "cell": {"a": 3.919, "b": 12.848, "c": 13.685}, "sites": [["Y", "4a", 0, 0, 0], ["Y", "4c", 0, 0.4379, 0.25], ["Y", "8f", 0, 0.2727, 0.6182], ["Ag", "4c", 0, 0.112, 0.25], ["S", "8f", 0, 0.3637, 0.0606]]}}, "notes_on_the_results": {"notes": ["Through its 4 S, Y1 shares edges with 4 Y, and corners with 12 Y (Y–S–Y 90 to 180°). Through its 2 S, Y2 shares corners with 10 Y (Y–S–Y 87 to 175°). Through its 3 S, Y3 shares edges with 3 Y, and corners with 9 Y (Y–S–Y 87 to 180°). That count leaves out Ag.", "The relaxed crystal is itself among the listed phases, one from Alexandria.", "No lower state came from starting with parallel or opposed spins."]}, "run_times": {"relaxation_and_ground_state": ["The learned potential PET-MAD, first guess at the structure, which DFT may not use (14 atoms): 10 s on 4 vCPUs (Intel Xeon).", "r²SCAN single point, 8 runs (14 atoms): from 14 s (96 k-points, light settings) to 50 s (96 k-points, spin-polarised, light settings) on 4 vCPUs (AMD EPYC), summing to 4.7 min.", "r²SCAN single point, 4 runs: from 16 s (14 atoms, 324 k-points) to 34 s (28 atoms, 48 k-points, spin-polarised, light settings) on 16 vCPUs (AMD EPYC), summing to 1.7 min.", "r²SCAN relaxation (14 atoms, 180 k-points, 6 steps): 15 s on 16 vCPUs (AMD EPYC).", "r²SCAN single point with band energies (14 atoms, 180 k-points, bands at 124 k-points): 17 s on 16 vCPUs (AMD EPYC).", "Together these used 55 vCPU-minutes."]}}